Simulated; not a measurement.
{"formula": "LiCuMg2O4", "space_group": "C2/c", "property": "band gap", "method": {"name": "HSE06, without phonons or spin–orbit coupling, but for the values that name the coupling", "program": "dft", "known_error": "In our one test on a compound with trivalent Cu, Ag or Au, the mixed-valent AgO, HSE06's gap was a few tenths of an eV narrower than the measured one, though it often overstates other metals' gaps between d levels."}, "notes": ["If this gap lies between the filled and the empty d levels of Cu, HSE06 may overstate it, since in pyrite it sets such levels over 1 eV farther apart than GW does (Zhang and Jiang, 2021, Front. Chem. 9, 747972).", "Coordinates of k are in the reciprocal axes of the conventional cell."], "values": {"band_gap_eV": 1.99, "gap_type": "indirect", "valence_top_at": "zone-boundary point k = (0.5, 0.5, −0.5)", "conduction_bottom_at": "zone-boundary point k = (0, 1, 0)", "least_direct_gap_eV": 2.07, "least_direct_gap_at": "zone-boundary point k = (0, 1, 0)", "band_gap_with_spin_orbit_eV": 1.99}, "structure": {"cell": {"a": 7.908, "b": 7.942, "c": 6.113, "beta": 129.43}, "sites": [["Li", "4a", 0, 0, 0], ["Cu", "4c", 0.25, 0.25, 0], ["Mg", "4b", 0, 0.5, 0], ["Mg", "4d", 0.25, 0.25, 0.5], ["O", "8f", 0.0487, 0.2501, 0.0667], ["O", "8f", 0.2321, 0.4831, 0.9593]], "relaxed_in": "r²SCAN", "starting_structure": "a calculated one from the Alexandria database"}, "ground_state": {"method": "r²SCAN", "program": "dft", "energy_above_hull_meV_per_atom": 65, "band_gap_eV": 0.66, "magnetic_order": "none"}, "notes_on_the_results": {"notes": ["Spin–orbit coupling doesn't change the gap in r²SCAN on this structure, and so is taken not to change HSE06's.", "In hindsight, the test on AgO probably shows no error of HSE06's."]}, "run_times": {"this_property": ["HSE06 single point with band energies (16 atoms, 5×5×5 k-mesh, bands at 7 k-points): 20 s on 16 vCPUs (AMD EPYC).", "r²SCAN+SOC single point with band energies (16 atoms, 5×5×5 k-mesh, with a search for the band edges over many further k-points): 9 s on 16 vCPUs (AMD EPYC).", "Together these used 7.7 vCPU-minutes.", "Of these, the runs added for a study of the band edges with spin–orbit coupling (methods run: r²SCAN+SOC) used 2.4 vCPU-minutes.", "A calculation may also rest on runs that weren't added for it."]}}